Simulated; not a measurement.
{"formula": "Tl2MgSnS4", "space_group": "I-42m", "property": "orbital make-up of the electronic states", "method": {"name": "r²SCAN+rVV10, with Löwdin's projections of the states", "program": "our DFT code", "known_error": "In our tests on 61 crystals, our DFT code and VASP agreed within 0.05 eV on a centre and 1 point on a share nine times in ten, but another choice of orbitals often changes a share by 10 to 60% of itself, and typically moves a centre by 0.1 eV, or by 0.3 for an early metal's d and 0.7 for a metal's p."}, "notes": ["Our DFT code projects the states on free atoms' orbitals, made orthogonal by Löwdin's method, and our own script averages over energy, so counts and shares are approximate.", "A shell's centre is the mean energy of the middle 80% of its filled states, over all its element's atoms, and its marks are the means around their 10% and 90% points. Its count includes its share of the bonds, so a formally empty shell has one too.", "Energies are from the valence-band top, and states are counted down to −17 eV. A shell may have gaps between its marks, so its centre is a mean and needn't be a level. Weight in a distant band can pull a mark far out, and the centre too.", "The shares of the highest filled and the lowest empty state are means over any states that are degenerate with them. Those within 0.3 eV can differ, since a flatter band nearby can outweigh that state.", "The rest of the states lies in shells that aren't named, such as most elements' outer s, or in no orbital, as between the atoms. Most metals' empty p shells aren't projected on, so their neighbours' counts and shares take in part of that weight.", "These states are calculated without spin–orbit coupling, which would split Sn 5p and Tl 6p.", "The remaining notes are on the crystal's structure and ground state.", "Without spin–orbit coupling, a narrow gap in r²SCAN+rVV10 of a compound of Sb, Te, Hg or Tl can be too wide as well as too narrow.", "With spin–orbit coupling a gap in r²SCAN+rVV10 is usually too narrow, so it needn't be nearer the real one than the gap without."], "structure": {"cell": {"a": 7.811, "c": 6.534}, "sites": [["Tl", "4c", 0, 0.5, 0], ["Mg", "2a", 0, 0, 0], ["Sn", "2b", 0, 0, 0.5], ["S", "8i", 0.1655, 0.1655, 0.2586]], "relaxed_in": "r²SCAN+rVV10", "starting_structure": "a calculated one, made by putting other elements into a structure from the Materials Project or the Crystallography Open Database and relaxing it with the learned potential PET-OMat"}, "values": {"filled_shells": {"Tl 6s": {"electrons_per_atom": 1.8, "centre_eV": -4.35, "lower_mark_eV": -6.4, "upper_mark_eV": -1.1}, "Tl 6p": {"electrons_per_atom": 1.0, "centre_eV": null, "lower_mark_eV": null, "upper_mark_eV": -1.8}, "Sn 5s": {"electrons_per_atom": 1.2, "centre_eV": -8.54, "lower_mark_eV": -13.5, "upper_mark_eV": -6.1}, "Sn 5p": {"electrons_per_atom": 2.0, "centre_eV": null, "lower_mark_eV": null, "upper_mark_eV": -2.6}, "S 3p": {"electrons_per_atom": 4.8, "centre_eV": -2.34, "lower_mark_eV": -5.0, "upper_mark_eV": -1.1}}, "shares_within_0.3_eV_of_the_valence_band_top_percent": {"S 3p": 71, "Tl 6s": 26, "Tl 6p": 1, "the rest": 2}, "shares_within_0.3_eV_of_the_conduction_band_bottom_percent": {"Tl 6p": 75, "S 3p": 6, "Sn 5p": 3, "Tl 6s": 1, "Sn 5s": 1, "the rest": 15}, "shares_of_the_highest_filled_state_percent": {"S 3p": 72, "Tl 6s": 26, "the rest": 2}, "shares_of_the_lowest_empty_state_percent": {"Tl 6p": 80, "Sn 5p": 3, "S 3p": 1, "the rest": 16}}, "ground_state": {"method": "r²SCAN+rVV10", "program": "our DFT code", "energy_above_hull_meV_per_atom": 30, "magnetic_order": "none"}, "notes_on_the_results": {"notes": ["Part of Tl 6p lies far down, among the s bands, which pull its lower mark down to −12.7 eV, and can pull its centre too, which comes out at −4.84 eV, so neither is given as a value.", "Part of Sn 5p lies far down, among the s bands, which pull its lower mark down to −12.5 eV, and can pull its centre too, which comes out at −6.06 eV, so neither is given as a value."]}, "run_times": {"this_property": ["Our DFT code, r²SCAN+rVV10 single point with density of states (8 atoms, 5×5×5 k-mesh, 11×11×11 k-mesh for the density of states): 34 s on 16 vCPUs (Intel Xeon)."]}}